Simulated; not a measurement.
{"molecule": "Ta(O)Me3", "what": "The cross section and rate for the ionisation of trimethyloxotantalum by electrons, with its polarisability, in the gas", "formula": "C3H9OTa", "ligands": {"Me": "methyl"}, "about": "Each species is calculated as one molecule in vacuum, in its lowest form found. Molecules are chosen to fill series, and some have never been made.", "series": ["The ions of M(O)Me3, in the gas", "The ions of Ta(O)X3, in the gas", "The ions of Ta(O)Meₙ, in the gas"], "method": {"structure": "The lowest form found of the neutral, a singlet, from starts that the learned potential OrbMol-v2 proposed. It was relaxed in ωB97X-D3(BJ), in PySCF.", "cross_section": "The binary-encounter-Bethe (BEB) model of Kim and Rudd (Phys. Rev. A 50, 3954), a formula with no fitted constant, on the binding and kinetic energies of Hartree–Fock orbitals from PySCF 2.15.1. Those are in def2-TZVP. The level with the largest share (100%) of the orbital that ωB97X-D3(BJ)'s ion lacks is moved to ωB97M-V's vertical ionisation energy, as is any that lies above that, and the others keep Hartree–Fock's energies, which are often too deep. The rates depend strongly on those levels, so they're rougher than the peak. It's the total over all the ions that a collision gives, but leaves out excitation followed by autoionisation. Orbitals of like energies are listed together. Atoms beyond Ne have that basis uncontracted, and SBKJC core potentials, after Huo and Kim (Chem. Phys. Lett. 319, 576). Ionisation from those cores is left out.", "on_G₀W₀'s_levels": "The same sum, on ωB97X-D3(BJ)'s orbitals in that basis, with their binding energies from PySCF's G₀W₀ (density-fitted, by analytic continuation), and with no level moved. Each estimates a band of the photoelectron spectrum, without spin–orbit coupling, though beyond about 20 eV a real band often breaks up into satellites. Levels that DFT puts deeper than 40 eV only keep DFT's energies, and are marked so. A level's make-up is Löwdin's, in the free atoms' orbitals.", "dipole_and_polarisability": "ωB97M-V without its VV10 term, in PySCF, with all electrons in x2c-TZVPPall and diffuse functions. The polarisability is the electronic part alone, from the dipole in small static fields."}, "checks_against_measurements": ["On 1 measured peak cross section of a transition metal's compound, BEB on Hartree–Fock's levels is off by 0.30 Å² (2.0%), but that is too few to judge. BEB on G₀W₀'s levels is off by 9.7%.", "The rates, and the cross sections away from the peak, aren't checked.", "On 23 measured first photoelectron bands of transition metals' compounds (mostly closed shells), G₀W₀ is off by a mean of 0.25 eV (2.6%) and at most 0.7 eV, which passes the limit of 5% that was set beforehand. Their deeper levels aren't checked.", "On 16 measured polarisabilities (of hydrides, halides, three metallocenes and OsO4), ωB97M-V is off by a mean of 0.31 Å³ (3.6%), which passes the limit of 6% that was set beforehand, as do its trends. It had no case like this one, so this counts as unchecked."], "vertical_ionisation_energy_eV": {"ωB97M-V": 10.34, "PBE0-D3(BJ)": 9.98, "r²SCAN-D4": 9.72, "B2GP-PLYP-D3(BJ)": 10.08, "CCSD(T)": 10.25}, "Hartree–Fock_orbitals_[binding_eV,kinetic_eV,electrons]": [[11.4, 35.9, 4, "moved to the ionisation energy"], [12.5, 27.7, 2], [13.0, 49.2, 4], [13.6, 62.1, 2], [14.8, 25.8, 2], [15.3, 25.5, 10], [25.2, 33.1, 6], [32.2, 81.2, 2], [50.4, 46.3, 6], [89.1, 35.9, 2], [305.0, 435.9, 6], [558.6, 794.6, 2]], "BEB_cross_section_Å²": {"12 eV": 0.385, "15 eV": 1.56, "20 eV": 5.01, "30 eV": 9.75, "50 eV": 13.6, "70 eV": 14.6, "100 eV": 14.3, "200 eV": 11.4, "500 eV": 6.78, "1000 eV": 4.13}, "its_peak": {"eV": 76, "Å²": 14.6}, "BEB_rate_coefficient_for_Maxwellian_electrons_m³_per_s": {"kT = 2 eV": {"value": 2.6e-16, "with_the_methods'_highest_and_lowest_ionisation_energies": [2.6e-16, 3.4e-16]}, "kT = 3 eV": {"value": 2.4e-15, "with_the_methods'_highest_and_lowest_ionisation_energies": [2.4e-15, 2.8e-15]}, "kT = 5 eV": {"value": 1.7e-14, "with_the_methods'_highest_and_lowest_ionisation_energies": [1.7e-14, 1.9e-14]}, "kT = 10 eV": {"value": 9.6e-14, "with_the_methods'_highest_and_lowest_ionisation_energies": [9.6e-14, 1e-13]}}, "on_G₀W₀'s_levels": {"G₀W₀_levels_[binding_eV,kinetic_eV,electrons,make-up]": [[10.4, 37.2, 4, "62% C 2p"], [11.5, 28.2, 2, "71% C 2p"], [11.7, 50.3, 4, "61% O 2p, 23% Ta 5d"], [11.8, 63.6, 2, "73% O 2p"], [13.9, 26.4, 2, "59% C 2p, 38% H 1s"], [14.3, 25.9, 10, "55% C 2p, 34% H 1s"], [22.0, 33.9, 6, "52% C 2s, 40% H 1s"], [26.8, 82.8, 2, "80% O 2s"], [45.4, 46.2, 6, "96% Ta 5p", "DFT's"], [79.6, 36.4, 2, "95% Ta 5s", "DFT's"], [279.1, 435.5, 6, "99% C 1s", "DFT's"], [522.3, 793.9, 2, "100% O 1s", "DFT's"]], "BEB_cross_section_Å²": {"12 eV": 0.457, "15 eV": 2.29, "20 eV": 6.22, "30 eV": 11.5, "50 eV": 15.5, "70 eV": 16.4, "100 eV": 16.0, "200 eV": 12.7, "500 eV": 7.46, "1000 eV": 4.53}, "its_peak": {"eV": 74, "Å²": 16.4}, "BEB_rate_coefficient_for_Maxwellian_electrons_m³_per_s": {"kT = 2 eV": 3.4e-16, "kT = 3 eV": 3.1e-15, "kT = 5 eV": 2.2e-14, "kT = 10 eV": 1.1e-13}, "agreement": "Its first level, at 10.37 eV, is within 1% of ωB97M-V's vertical ionisation energy without its spin–orbit shift. Its peak is 13% above that on Hartree–Fock's levels, and its rate at kT = 3 eV is 30% above theirs."}, "in_ωB97M-V": {"dipole_moment_D": 3.13, "mean_polarisability_Å³": 12.4}, "atoms_in_ωB97X-D3(BJ)_Å": "Ta 0.000 0.000 0.000; O 0.919 1.106 -0.927; C -1.485 1.129 1.081; H -1.011 1.865 1.754; H -2.120 0.463 1.693; H -2.138 1.693 0.393; C -0.919 -1.391 -1.367; H -1.521 -2.142 -0.823; H -0.159 -1.925 -1.964; H -1.582 -0.869 -2.079; C 1.352 -1.004 1.346; H 0.811 -1.723 1.987; H 2.128 -1.557 0.787; H 1.875 -0.284 1.999", "run_times": ["ωB97X-D3(BJ) relaxations of a neutral species, with its vibrations, and its single points in four functionals and with spin–orbit coupling, and its ions at that structure, its Hartree–Fock orbitals and its dipole in small fields, in PySCF (14 atoms): 396 s on 8 vCPUs (AMD EPYC).", "ωB97X-D3(BJ) single points of a neutral and its cation, with the neutral's Hartree–Fock orbitals and G0W0 levels, in PySCF (14 atoms): 78 s on 4 vCPUs (AMD EPYC)."]}